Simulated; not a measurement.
{"formula": "Ac6CmO12", "space_group": "R-3", "property": "magnetic ordering temperature, exchange couplings and magnons", "method": {"name": "r²SCAN fit to collinear orders' energies, with a classical Monte Carlo", "program": "The DFT code and UppASD 6.0.2", "known_error": "Our tests had too few crystals with such spins to give its error."}, "notes": ["These values belong to the calculated collinear order, which may well not be the real one, and another order would have others.", "The couplings are from the energies of collinear orders, with the relaxed crystal held. 6 runs were made, in cells of up to 38 atoms. The k-meshes have 32 points.", "The Curie–Weiss temperature is much rougher than an ordering temperature, and can have the wrong sign where couplings compete.", "With the same couplings, quantum spins S would have mean-field and Curie–Weiss temperatures (S + 1)/S times as large as these classical ones.", "The remaining notes are on the crystal's structure and ground state.", "Nearly all the compounds of Cm from which the hull is built are copies of like elements' compounds, so a missing competing phase is likelier than usual.", "A partly filled 5f shell has several states in r²SCAN, and a calculation can end in one that is up to 0.1 eV per atom above the lowest, with another gap and another ranking of the magnetic orders.", "The ground state's moments on curium are the spins alone, without the orbital moments that spin–orbit coupling brings. The real moments on curium, and their order, may be quite different, or they may vanish.", "r²SCAN puts the filled 5f levels of curium too high and the empty ones too low, so the real gap may be much wider than r²SCAN's, as it was by 1.5 to 2 eV in our tests of three dioxides.", "r²SCAN can choose the wrong magnetic order, or give one to a crystal that really has none."], "caution": "Some of these results are doubtful; see the notes after them.", "values": {"curie_temperature_K": null}, "structure": {"cell": {"a": 10.797, "c": 10.31}, "sites": [["Ac", "18f", 0.0463, 0.2537, 0.6488], ["Cm", "3a", 0, 0, 0], ["O", "18f", 0.038, 0.2277, 0.4051], ["O", "18f", 0.0429, 0.1862, 0.8951]], "relaxed_in": "r²SCAN", "starting_structure": "a guess, made by putting other elements into another crystal's structure, with its cell estimated from like compounds, by learned potentials and a fit to DFT's volumes"}, "ground_state": {"method": "r²SCAN", "program": "dft", "energy_above_hull_meV_per_atom": 8, "magnetic_order": "ferromagnetic", "kind_of_order_is_decided_in_this_method": false}, "notes_on_the_results": {"notes": ["Because of the f moments of Cm, none of the figures below is given as a value.", "They are fitted to E = −Σ J e·e over pairs of unit vectors, so a positive J favours parallel spins. There are 2 couplings, out to 9.3 Å, which take in those of longer bonds. The fit misses the energies by 0.03 meV per spin, where those energies span 1.5 meV per spin. So large a misfit could hide weak couplings that matter, so the results are rough. The spins are Cm 4.0 μB, by the orders' net moments. Spin–orbit coupling is left out, and the functional describes the f moments of Cm badly, so what follows may be far from the truth.", "The chief couplings in meV, each with the first atom's number of such neighbours: Cm–Cm +0.24 (6 at 7.12 Å), +0.03 (6 at 9.28 Å).", "All of one atom's couplings add up to: Cm +1.62 meV.", "In the model this order is stable against every small turn, so no spiral, canting or other order lies lower.", "In a classical Monte Carlo (UppASD) it orders at 4.7 K, against 6.3 K in mean field. The Curie–Weiss temperature is +6.3 K for these classical spins.", "Magnons, by UppASD's linear spin-wave theory without anisotropy: their band is 1.5 meV wide, and the stiffness D of ħω = Dq² is 7.3 meV Å², the geometric mean of three principal values that run from 6.2 to 7.9. That is an exchange stiffness A of 0.03 pJ/m.", "The remaining notes are on the crystal's structure and ground state.", "The magnetic order is undecided, since the lowest states are too close to rank with confidence. The spins lie 7.1 Å or more apart and hardly couple, so they would be paramagnetic at all but the lowest temperatures.", "The gap depends on the order: in r²SCAN and on the same k-points, another state, with opposed spins and no net moment, has a gap that is 0.05 eV wider."]}, "run_times": {"this_property": ["r²SCAN single point, 6 runs (38 atoms, 32 k-points, spin-polarised): 50 s to 3.1 min each on 16 vCPUs, summing to 9.5 min.", "UppASD, classical Heisenberg Monte Carlo temperature scan with the model's ground state and spin waves (1 spin and 6 couplings per cell, supercells of some thousands of spins): 43 s on 16 vCPUs (AMD EPYC).", "Together these used 2.7 vCPU-hours."]}}